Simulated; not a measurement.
{"fragment": "(CH3)3CNH", "formula": "C4H10N", "face": "TiN(100)", "about": "Part of a network of reactions for the thermal atomic layer deposition of TiN on itself. The slab was cut from the crystal at rev-vdW-DF2's lattice (a = 4.230 Å), and is 6.4 Å thick, with its lowest 50% of atoms held and N and Ti outermost. In rev-vdW-DF2 it had the lowest surface energy of 6 endings with the film's own formula, of 6 low-index faces that aren't polar, each in its smallest cell. In rev-vdW-DF2's tests of this slab with Cl, CO and an adatom, a finer k-mesh than the energies' moved an energy of adsorption by up to 0.03 eV (1.4%), a wider cell (where the site was the same) by 0.010 eV (0.5%), and more held layers by 0.12 eV (6.2%), where the percentages are of those energies' mean size. Its low work function can bring the program's warning of density in the vacuum, but 7.5 Å more vacuum moved the energies of NH₃, NH₂ and Br by under 0.001 eV (0.1% of their binding). Vibrations are taken on a rigid slab, so by the reduced mass the stretch of a bond to one of its N, other than H's, can be a quarter or more too low.", "method": "Plane-wave PAW DFT. rev-vdW-DF2 made the structures and vibrations, from starts that learned potentials proposed, and r²SCAN+rVV10, optB88-vdW and RPBE are single points on those structures. optB88-vdW is close kin to rev-vdW-DF2, so their agreement shows little, and RPBE has no dispersion, so it binds large fragments too weakly. A star marks what is adsorbed. Each fragment is alone in its cell on a clean face, where a film that grows is crowded and rough. Energies are electronic, with no zero-point energy unless they say so. The slab is Ti48N48, with its lowest 48 atoms held, in a cell of 1.07 nm² by 25 Å, with a dipole correction. Its k-mesh is 2×2 shifted for structures and 3×3 for energies, which are extrapolated from a Gaussian smearing of 0.2 eV. Each energy had a search for lower electronic states. rev-vdW-DF2's also tested for a magnet, and the other methods have spin only where it found one. Free molecules and solids were relaxed in rev-vdW-DF2 too, in cells and meshes of their own, and each method has one cutoff for them and the slab. Atoms count as bonded within 1.22 times the sum of their covalent radii plus 0.1 Å, and hollows of different stacking aren't told apart. Wavenumbers are with the slab held still, so by the reduced mass the stretch of a bond to one of its atoms is too low, by up to about half where that atom is much the lighter.", "search": "The learned potential PET-MAD relaxed 112 starts, which were made by docking it at random sites. It then tried 96 changes to the lowest. Another learned potential relaxed 144 more starts. DFT relaxed 5 of the proposed structures.", "known_errors": ["Against 9 binding energies of H, O and small molecules on Ru, Rh and Ir, derived from measurements, the mean absolute error was 0.33 eV (29% of the mean size) in rev-vdW-DF2, 0.49 (43%) in r²SCAN+rVV10, 0.33 (29%) in optB88-vdW and 0.29 (25%) in RPBE. In rev-vdW-DF2, all of them were too strong. RPBE's error is mostly that of NH₃ and two alkanes, which it binds too weakly or not at all. In rev-vdW-DF2, 7 differences between them of over 0.2 eV (0.61 on average) were 25% off, and 100% had the right sign. So rev-vdW-DF2 missed our pass mark (0.2 eV and 25%, with differences under 50% off and 85% right in sign). Trends between faces are barely tested. No measured case had a halogen, a precursor or a large ligand, or was on Mo or a compound.", "A random 75 early fragments were searched again, about three times as hard and from another seed. In rev-vdW-DF2 that found a state over 0.1 eV lower (3% of a mean formation energy) in 6 of them, by at most 0.8 eV. The larger ones among them had had about 50 to 65 starts on PET-MAD, where later ones have 112."], "formation_energy_eV": {"reaction": "4 CH4(g) + NH3(g) → (CH3)3CNH* + 4.5 H2(g)", "rev-vdW-DF2": 2.02, "r²SCAN+rVV10": 2.15, "optB88-vdW": 1.82, "RPBE": 3.57, "range": "1.75 eV, 73% of their mean size (0.33 eV without RPBE)", "signs": "agree"}, "in_rev-vdW-DF2": {"bonded": "N to 1 Ti", "bonds_to_the_slab_Å": {"N14–Ti(s)": [1.96]}, "own_bonds_Å": {"C1–C5": 1.54, "C5–C6": 1.54, "C5–C10": 1.54, "C5–N14": 1.47}, "bader_charge_e": -0.53, "bader_charges_e": {"C1": 0.02, "C5": 0.39, "C6": 0.02, "C10": 0.01, "N14": -1.13}, "work_function_eV": {"clean": 3.17, "with_it": 3.11}, "d_band_centre_of_the_bonded_atoms_when_clean_eV": 0.79, "largest_move_of_a_slab_atom_Å": 0.33, "wavenumbers_cm-1": "30 54 68 112 156 226 245 266 297 303 352 369 443 469 541 754 880 885 920 954 990 1009 1138 1179 1190 1303 1321 1331 1360 1413 1429 1435 1441 1450 1469 2889 2914 2930 2968 2976 2993 2999 3003 3009 3374", "structure_Å": "C1 0.00 0.00 3.48; H2 1.01 -0.38 3.69; H3 -0.31 0.64 4.32; H4 0.05 0.62 2.57; C5 -0.98 -1.17 3.25; C6 -1.06 -2.02 4.53; H7 -0.07 -2.44 4.76; H8 -1.38 -1.43 5.39; H9 -1.76 -2.85 4.39; C10 -2.38 -0.60 2.97; H11 -2.78 -0.06 3.84; H12 -3.08 -1.41 2.70; H13 -2.34 0.14 2.14; N14 -0.53 -2.00 2.14; H15 -0.01 -2.81 2.50; Ti(s) -0.51 -1.94 0.18"}, "run_times": ["a search for a fragment's poses with the learned potential PET-MAD (111 atoms): 887 s on 16 vCPUs (Intel Xeon).", "relaxations with a learned potential, and not DFT (111 atoms): 20 s on one shared H100.", "rev-vdW-DF2 relaxation of a slab, 6 runs (96 to 111 atoms): 72 to 850 s each on 16 vCPUs (AMD EPYC, Intel Xeon).", "rev-vdW-DF2 single point on a slab, with a search for lower electronic states, 3 runs (96 to 111 atoms): 53 to 339 s each on 16 vCPUs (AMD EPYC, Intel Xeon).", "r²SCAN+rVV10 single point on a slab, with a search for lower electronic states, 2 runs (96 to 111 atoms): 141 to 251 s each on 16 vCPUs (AMD EPYC).", "optB88-vdW single point on a slab, with a search for lower electronic states, 2 runs (96 to 111 atoms): 53 to 222 s each on 16 vCPUs (AMD EPYC, Intel Xeon).", "RPBE single point on a slab, with a search for lower electronic states, 2 runs (96 to 111 atoms): 39 to 125 s each on 16 vCPUs (AMD EPYC, Intel Xeon).", "rev-vdW-DF2 force constants of an adsorbate by finite differences in the DFT code, 3 runs (111 atoms): 511 to 1,365 s each on 16 vCPUs (AMD EPYC, Intel Xeon)."]}